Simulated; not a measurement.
{"formula": "SrAgF4", "space_group": "I4_1/a", "property": "Bader charges", "method": {"name": "r²SCAN, with Bader's analysis of the density", "program": "our DFT code", "known_error": "In our tests on over 100 crystals, our DFT code's and VASP's mean charges of an element differed by 0.01 e in the median, and by about 0.3 e at most, in perchlorates, where our DFT code's match a calculation with all the electrons."}, "notes": ["A Bader charge is not an oxidation state: in a salt it's usually smaller, and in an alloy it also counts how the atoms share the space.", "Our own script averages the atoms' charges, and gives any maximum of the density on a bond between two like atoms of a non-metal or metalloid to those atoms.", "The remaining notes are on the crystal's structure and ground state.", "r²SCAN can choose the wrong magnetic order, or give one to a crystal that really has none."], "caution": "The crystal's structure or ground state is in some doubt; see the notes after the results.", "values": {"mean_charges_e": {"Ag": 1.24, "Sr": 1.73, "F": -0.74}, "mean_basin_volumes_Å3": {"Ag": 17.2, "Sr": 16.1, "F": 14.0}}, "structure": {"origin_choice": 2, "cell": {"a": 5.982, "c": 10.001}, "sites": [["Ag", "4a", 0, 0.25, 0.125], ["Sr", "4b", 0, 0.25, 0.625], ["F", "16f", 0.1348, 0.0679, 0.8403]], "relaxed_in": "r²SCAN", "starting_structure": "a calculated one from the Alexandria database"}, "ground_state": {"method": "r²SCAN", "program": "our DFT code", "energy_above_hull_meV_per_atom": 85, "magnetic_order": "antiferromagnetic"}, "notes_on_the_results": {"notes": ["The remaining notes are on the crystal's structure and ground state.", "The crystal lies 85 meV per atom above another structure of this formula, one built by analogy with a form of SrCuF₄, in space group I4/mcm.", "Without a U, the gap in r²SCAN of a compound with moments on an open d shell can be several times too narrow."]}, "run_times": {"this_property": ["Our DFT code, r²SCAN single point with Bader charges (12 atoms, 245 k-points, spin-polarised): 16 s on 16 vCPUs (AMD EPYC)."]}}